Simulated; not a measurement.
{"formula": "Rb2Tl2S3", "space_group": "C2/m", "property": "effective masses", "method": {"name": "r²SCAN+rVV10 without spin–orbit coupling or phonons, as the bare bands' conductivity masses, averaged over each edge's carriers at 300 K", "program": "The DFT code and BoltzTraP2 26.3.1", "known_error": "In our tests against HSE06 with spin–orbit coupling, r²SCAN's mean masses were 8% off for the electrons of 12 semiconductors and 13% off for the holes of nine, which were mostly too light."}, "notes": ["A carrier's mass is the harmonic mean over directions.", "The distance to the next band is the least at one k-point, among the states within 0.1 eV of the edge.", "Coordinates of k are in the reciprocal axes of the conventional cell.", "The remaining notes are on the crystal's structure and ground state.", "Without spin–orbit coupling, a narrow gap in r²SCAN+rVV10 of a compound of Sb, Te, Hg or Tl can be too wide as well as too narrow."], "structure": {"cell": {"a": 15.716, "b": 4.386, "c": 7.617, "beta": 114.29}, "sites": [["Rb", "4i", 0.3926, 0, 0.1584], ["Tl", "4i", 0.1619, 0, 0.3085], ["S", "2a", 0, 0, 0], ["S", "4i", 0.2251, 0, 0.6986]], "relaxed_in": "r²SCAN+rVV10", "starting_structure": "a calculated one from the Alexandria database"}, "values": {"electron_mass_mₑ": 0.65, "electron_masses_by_direction_mₑ": {"along b": 0.47, "at 20° from the normal to the ab plane": 0.55, "along [10−1]": 1.4}, "electron_density_of_states_mass_mₑ": 1.0, "effective_density_of_conduction_states_at_300_K_per_cm3": 2.6e+19, "conduction_bottom_at": "near k = (0.36, 0, 0.07)", "distance_to_the_next_conduction_band_eV": 1.22, "hole_mass_mₑ": 1.2, "hole_masses_by_direction_mₑ": {"at 30° from [101]": 0.55, "along b": 1.5, "at 11° from [10−1]": 25}, "hole_density_of_states_mass_mₑ": 3.7, "effective_density_of_valence_states_at_300_K_per_cm3": 1.8e+20, "valence_top_at": "near k = (0.84, 0.23, 0.07)", "distance_to_the_next_valence_band_eV": 1.02}, "ground_state": {"method": "r²SCAN+rVV10", "program": "dft", "energy_above_hull_meV_per_atom": 92, "magnetic_order": "none"}, "run_times": {"this_property": ["r²SCAN+rVV10 single point with band energies, 5 runs (7 atoms, 96 k-points): from 8 s to 19 s (both of those: bands at 320 k-points) on 16 vCPUs (Intel Xeon), summing to 57 s.", "r²SCAN+rVV10 single point with band energies (7 atoms, 96 k-points, bands at 2 k-points): 12 s on 4 vCPUs (Intel Xeon).", "BoltzTraP2, band interpolation and Boltzmann transport (7 atoms, 2 bands, 581 irreducible k-points): 5 s on 4 vCPUs (Intel Xeon).", "Together these used 16 vCPU-minutes."]}}